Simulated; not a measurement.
{"formula": "Tl2MnBr3F", "space_group": "Immm", "property": "Bader charges", "method": {"name": "r²SCAN+U+rVV10 (U = 1.7 eV on Mn), with Bader's analysis of the density", "program": "our DFT code", "known_error": "In our tests on over 100 crystals, our DFT code's and VASP's mean charges of an element differed by 0.01 e in the median, and by about 0.3 e at most, in perchlorates, where our DFT code's match a calculation with all the electrons."}, "notes": ["A Bader charge is not an oxidation state: in a salt it's usually smaller, and in an alloy it also counts how the atoms share the space.", "Our own script averages the atoms' charges, and gives any maximum of the density on a bond between two like atoms of a non-metal or metalloid to those atoms.", "The values leave out spin–orbit coupling.", "The remaining notes are on the crystal's structure and ground state.", "In our tests on five chlorides and bromides, the gap in r²SCAN with a U was up to 1.5 eV too narrow. We have tested no fluoride, whose gap may be several eV too narrow.", "With spin–orbit coupling a gap in r²SCAN+U+rVV10 is usually too narrow, so it needn't be nearer the real one than the gap without.", "r²SCAN+U+rVV10 can choose the wrong magnetic order, or give one to a crystal that really has none."], "values": {"mean_charges_e": {"Tl": 0.69, "Mn": 1.49, "Br": -0.68, "F": -0.83}, "mean_basin_volumes_Å3": {"Tl": 30.7, "Mn": 11.3, "Br": 34.0, "F": 15.4}}, "structure": {"cell": {"a": 4.062, "b": 5.399, "c": 17.322}, "sites": [["Tl", "4i", 0, 0, 0.3492], ["Mn", "2a", 0, 0, 0], ["Br", "2d", 0.5, 0, 0.5], ["Br", "4i", 0, 0, 0.1587], ["F", "2b", 0, 0.5, 0.5]], "relaxed_in": "r²SCAN+U+rVV10 (U = 1.7 eV on Mn)", "starting_structure": "a calculated one from the Alexandria database"}, "ground_state": {"method": "r²SCAN+U+rVV10", "program": "our DFT code", "energy_above_hull_meV_per_atom": 28, "magnetic_order": "antiferromagnetic"}, "run_times": {"this_property": ["Our DFT code, r²SCAN+U+rVV10 single point with Bader charges (14 atoms, 144 k-points, spin-polarised): 37 s on 16 vCPUs (Intel Xeon)."]}}